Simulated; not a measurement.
{"series": "Loss of NEt2 from MH(NEt2) as a radical, in the gas", "what_changes": "the central atom, M", "about": "These values are gathered from the members' own records, and the series may have further members that aren't given here. A pair of members is compared in the methods that have both. The methods disagree on it if two put it in opposite orders, each by more than any stated margin, and it's otherwise too close to tell if one is within that margin. Signs are counted likewise. A percentage is null where the mean size is within the margin. Agreement between methods doesn't show that they're right.", "quantities": [{"quantity": "the reaction's enthalpy at 298 K, in kJ/mol", "methods_and_checks": ["Single points, in Gaussian bases, on PBE0-D3(BJ) structures, with shared vibrational and spin–orbit terms. CCSD(T) is in a triple-zeta basis, with MP2's correction to quadruple zeta. A member may never have been made. The check that follows covers only the members that are marked as within it. On 36 measured main-group bond enthalpies (nearly all to H, halogens or alkyls, and none of them to Ga or In), ωB97M-V is off by a mean of 10 kJ/mol (3.1%), and passes the marks that were set beforehand."], "members": [{"member": "ZnH(NEt2)", "note": "ωB97M-V's reaction energy is 28 kJ/mol below CCSD(T)'s 339 (both electronic), so the main value is unsure.", "ωB97M-V": 298.3, "PBE0-D3(BJ)": 283.4, "r²SCAN-D4": 281.6, "ωB97M(2)": 311.2, "CCSD(T)": 325.9}, {"member": "SeH(NEt2)", "ωB97M-V": 193.0, "PBE0-D3(BJ)": 191.8, "r²SCAN-D4": 178.0, "ωB97M(2)": 207.2, "CCSD(T)": 202.7}, {"member": "TeH(NEt2)", "note": "TeH has a degenerate ground state, whose spin–orbit lowering (about 22 kJ/mol to first order) is treated only roughly, and may be missed in part or wholly. Every method shares that error.", "ωB97M-V": 156.9, "PBE0-D3(BJ)": 155.8, "r²SCAN-D4": 140.5, "ωB97M(2)": 171.0, "CCSD(T)": 169.0}], "agreement": {"margin": 4.0, "all methods": {"on_each_member's_sign": {"agree": 3, "disagree": 0}, "on_each_pair's_order": {"agree": 3, "disagree": 0}}, "PBE0-D3(BJ) against ωB97M-V": {"on_each_member's_sign": {"agree": 3, "disagree": 0}, "on_each_pair's_order": {"agree": 3, "disagree": 0}, "mean_difference": -5.73, "mean_absolute_difference_as_percent_of_the_mean_size": 2.7, "mean_absolute_difference_in_changes_between_members_as_percent_of_their_mean_size": 9.8}, "r²SCAN-D4 against ωB97M-V": {"on_each_member's_sign": {"agree": 3, "disagree": 0}, "on_each_pair's_order": {"agree": 3, "disagree": 0}, "mean_difference": -16.0, "mean_absolute_difference_as_percent_of_the_mean_size": 7.4, "mean_absolute_difference_in_changes_between_members_as_percent_of_their_mean_size": 1.2}, "ωB97M(2) against ωB97M-V": {"on_each_member's_sign": {"agree": 3, "disagree": 0}, "on_each_pair's_order": {"agree": 3, "disagree": 0}, "mean_difference": 13.7, "mean_absolute_difference_as_percent_of_the_mean_size": 6.4, "mean_absolute_difference_in_changes_between_members_as_percent_of_their_mean_size": 0.9}, "CCSD(T) against ωB97M-V": {"on_each_member's_sign": {"agree": 3, "disagree": 0}, "on_each_pair's_order": {"agree": 3, "disagree": 0}, "mean_difference": 16.5, "mean_absolute_difference_as_percent_of_the_mean_size": 7.6, "mean_absolute_difference_in_changes_between_members_as_percent_of_their_mean_size": 12.7}}}, {"quantity": "the length of the bond that breaks, in Å", "methods_and_checks": ["Relaxed in PBE0-D3(BJ), in the DFT code. On 33 measured gas-phase bond lengths, PBE0-D3(BJ) is off by a mean of 0.009 Å (0.5%), and passes the marks that were set beforehand."], "members": [{"member": "ZnH(NEt2)", "PBE0-D3(BJ)": 1.813}, {"member": "SeH(NEt2)", "PBE0-D3(BJ)": 1.846}, {"member": "TeH(NEt2)", "PBE0-D3(BJ)": 2.016}]}]}